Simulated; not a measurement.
{"formula": "K2Na2HgAs2", "space_group": "R-3m", "property": "electric field gradients and quadrupole couplings", "method": {"name": "r²SCAN+rVV10", "program": "dft", "known_error": "These runs use's own PAW data, which differ from the ground state's."}, "notes": ["The gradients are for atoms at rest. Vzz is the tensor's principal value of largest size. A coupling is the size of eQVzz/h, for the isotope's tabulated quadrupole moment Q (Stone, IAEA, INDC(NDS)-0833, 2021).", "Spin–orbit coupling is left out, which can move the gradients at and beside Hg. In our tests it moved some heavy elements' by next to nothing, and Bi's in Bi₂Se₃ by over half.", "We haven't compared a gradient at Hg with measurement, so the known error doesn't cover it.", "The remaining notes are on the crystal's structure and ground state.", "Without spin–orbit coupling, a narrow gap in r²SCAN+rVV10 of a compound of Sb, Te, Hg or Tl can be too wide as well as too narrow."], "structure": {"cell": {"a": 5.29, "c": 28.356}, "sites": [["K", "6c", 0, 0, 0.2053], ["Na", "6c", 0, 0, 0.3926], ["Hg", "3a", 0, 0, 0], ["As", "6c", 0, 0, 0.0871]], "relaxed_in": "r²SCAN+rVV10", "starting_structure": "a calculated one from the Open Quantum Materials Database"}, "values": {"sites": {"K": {"Vzz_1e21_V_per_m2": 0.78, "asymmetry": 0.0, "isotope": "39K", "quadrupole_coupling_size_MHz": 1.14, "highest_NQR_line_MHz": 0.571}, "Na": {"Vzz_1e21_V_per_m2": 1.49, "asymmetry": 0.0, "isotope": "23Na", "quadrupole_coupling_size_MHz": 3.75, "highest_NQR_line_MHz": 1.87}, "Hg": {"Vzz_1e21_V_per_m2": -70.0, "asymmetry": 0.0, "Vzz_axis": "along c (towards a neighbouring As)", "isotope": "201Hg", "quadrupole_coupling_size_MHz": 655, "highest_NQR_line_MHz": 328}, "As": {"Vzz_1e21_V_per_m2": 14.5, "asymmetry": 0.0, "isotope": "75As", "quadrupole_coupling_size_MHz": 109, "highest_NQR_line_MHz": 54.4}}}, "ground_state": {"method": "r²SCAN+rVV10", "program": "dft", "energy_above_hull_meV_per_atom": 28, "magnetic_order": "none"}, "run_times": {"this_property": ["r²SCAN+rVV10 single point with electric field gradients (7 atoms, 196 k-points): 30 s on 4 vCPUs (Intel Xeon)."]}}